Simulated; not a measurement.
{"formula": "Ba3P14", "space_group": "P2_1/c", "property": "dielectric response", "method": {"name": "r²SCAN perturbation theory, at 0 K", "program": "dft", "known_error": "In our tests against measurements, in r²SCAN, electronic permittivities of main-group and closed-shell compounds were typically 4% too high (65 crystals), and static ones under 20 were 4% off (85, mostly measured at room temperature)."}, "notes": ["The indices and the reflectance, at normal incidence, hold well below the gap and above the vibrations, and the polarisability is by Clausius and Mossotti's relation. A single permittivity is a mean over directions, and the single index and the reflectance follow from the mean electronic permittivity. The principal indices are listed lowest first, and the birefringence is their spread.", "Tensors have x along a and y in the plane of a and b, and a Born tensor is that of the atom at its site's listed position, with a row for each direction of the field. An element's sites are numbered in the structure's order.", "The listed frequencies are harmonic, at Γ and transverse, with each degenerate set given once. Stability away from Γ wasn't calculated.", "The remaining notes are on the crystal's structure and ground state.", "The gap in r²SCAN is typically 20 to 30% too narrow, by our tests."], "values": {"static_permittivity": 12.4, "electronic_permittivity": 6.69, "ionic_permittivity": 5.66, "refractive_index": 2.59, "principal_refractive_indices": [2.532, 2.576, 2.648], "birefringence": 0.116, "reflectance_below_the_gap": 0.196, "electronic_polarisability_Å3_per_formula_unit": 68.9, "static_permittivity_tensor": [[11.6, 0, 0.8], [0, 11.2, 0], [0.8, 0, 14.2]], "electronic_permittivity_tensor": [[6.79, 0, 0.18], [0, 6.41, 0], [0.18, 0, 6.86]], "born_charges_e": [{"site": "Ba1", "mean": 3.1, "tensor": [[3.0, -0.23, 0.57], [0.02, 3.36, -0.5], [0.45, -0.42, 2.93]]}, {"site": "Ba2", "mean": 2.84, "tensor": [[2.77, 0.44, -0.38], [0.38, 2.76, -0.06], [-0.47, -0.21, 3.0]]}, {"site": "P1", "mean": -0.2, "tensor": [[-0.12, 0.24, -0.19], [0.18, -0.02, -0.06], [-0.17, 0.08, -0.47]]}, {"site": "P2", "mean": -1.25, "tensor": [[-1.03, -0.04, 0.37], [-0.13, -1.41, -0.08], [0.36, -0.01, -1.29]]}, {"site": "P3", "mean": -0.38, "tensor": [[-0.2, 0.08, -0.11], [-0.16, -0.72, -0.17], [-0.02, -0.29, -0.23]]}, {"site": "P4", "mean": -0.44, "tensor": [[-0.48, -0.03, 0.45], [-0.18, -0.18, 0.01], [0.53, 0.19, -0.65]]}, {"site": "P5", "mean": 0.12, "tensor": [[-0.34, 0.51, -0.4], [0.34, 0.18, -0.02], [-0.2, -0.06, 0.52]]}, {"site": "P6", "mean": -1.07, "tensor": [[-1.3, -0.28, 0], [-0.43, -1.02, -0.22], [-0.12, -0.17, -0.9]]}, {"site": "P7", "mean": -1.16, "tensor": [[-0.79, -0.41, -0.03], [-0.35, -1.27, 0.06], [-0.14, -0.03, -1.43]]}], "infrared_active_frequencies_cm-1": [40, 41, 49, 55, 60, 63, 66, 73, 73, 77, 79, 80, 86, 93, 93, 96, 99, 113, 114, 132, 136, 226, 226, 235, 237, 247, 247, 282, 283, 290, 292, 304, 304, 318, 320, 332, 332, 387, 387, 410, 410, 416, 420, 432, 432, 446, 446, 458, 460, 462, 464], "permittivity_that_each_adds": [1.08, 0.07, 0.02, 0.3, 0.01, 0.3, 0.04, 0.07, 0.27, 0.73, 0.1, 0.23, 0.03, 0.52, 0.0, 0.91, 0.0, 0.55, 0.09, 0.0, 0.0, 0.0, 0.01, 0.13, 0.0, 0.05, 0.04, 0.01, 0.01, 0.0, 0.0, 0.0, 0.0, 0.0, 0.0, 0.0, 0.01, 0.01, 0.0, 0.02, 0.01, 0.01, 0.01, 0.0, 0.0, 0.01, 0.0, 0.0, 0.0, 0.0, 0.0], "other_optical_frequencies_cm-1": [42, 48, 50, 57, 57, 61, 64, 70, 77, 84, 85, 89, 92, 95, 108, 114, 135, 136, 227, 227, 239, 239, 250, 251, 282, 284, 291, 291, 306, 306, 319, 319, 330, 330, 387, 388, 411, 411, 417, 420, 433, 433, 448, 449, 460, 461, 464, 466], "highest_polar_longitudinal_frequency_cm-1": 465}, "structure": {"cell": {"a": 6.563, "b": 13.136, "c": 12.097, "beta": 122.28}, "sites": [["Ba", "2a", 0, 0, 0], ["Ba", "4e", 0.1783, 0.1518, 0.3841], ["P", "4e", 0.0534, 0.1512, 0.6494], ["P", "4e", 0.263, 0.2247, 0.1431], ["P", "4e", 0.2807, 0.011, 0.686], ["P", "4e", 0.296, 0.0864, 0.8557], ["P", "4e", 0.3732, 0.7141, 0.7258], ["P", "4e", 0.3884, 0.6815, 0.5525], ["P", "4e", 0.4083, 0.5632, 0.8142]], "relaxed_in": "r²SCAN", "starting_structure": "a measured one from the Crystallography Open Database"}, "ground_state": {"method": "r²SCAN", "program": "dft", "energy_above_hull_meV_per_atom": 0, "magnetic_order": "none"}, "notes_on_the_results": {"notes": ["Of the 5.66 that the ions add to the mean permittivity, 1.08 comes from the vibration at 40 cm⁻¹ (kinetic energy 80% P and 20% Ba), 0.91 from that at 96 cm⁻¹ (55% Ba and 45% P) and 0.73 from that at 77 cm⁻¹ (66% P and 34% Ba). The polar vibrations' mean frequency, weighted by what each adds and taken over inverse squares, is 64 cm⁻¹.", "The lowest optical vibration's kinetic energy is 80% P and 20% Ba, and the highest one's 100% P.", "The structure's symmetry forbids piezoelectricity."]}, "run_times": {"this_property": ["r²SCAN DFPT Γ-point phonons, permittivity and Born charges with their ground state (34 atoms, 16 k-points, further k-points of its own for the field's response): 4.2 min on 16 vCPUs (AMD EPYC).", "r²SCAN DFPT Γ-point phonons with their ground state (34 atoms, 84 k-points): 9.8 min on 16 vCPUs (AMD EPYC).", "Together these used 3.7 vCPU-hours."]}}